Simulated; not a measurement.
{"formula": "HfTiO4", "space_group": "I4_1/a", "property": "point defect", "of": {"defect": "Ti vacancy"}, "method": {"name": "r²SCAN supercell at one k-point, searched from several starting structures in PBEsol, corrected for its size, and set against HSE06's band edges", "program": "VASP 6.6.1, with our DFT code for the band edges and the permittivity, and pydefect 0.10.1 for the correction"}, "notes": ["Charges from +2 to −4 were calculated, in a supercell of 96 atoms whose images lie 9.9 Å apart. There, at one mean-value k-point, away from Γ, VASP relaxed 46 defect structures with PBEsol, and then, with r²SCAN, the best at each charge that the defect held. A relaxation stops, often at its first step in the second functional, once it is predicted to gain under 4 meV more in the first or 8 meV in the second, and that gain is counted. One that runs out of steps may have up to 50 meV left. The size correction (after Kumagai and Oba) uses a static permittivity of 16 to 34 by axis.", "At a charge of −2 or above, the vacancy's holes can bond the anions around it in many ways. So further starting structures brought those anions together, or moved one towards the empty site. The most promising new structures, if any, were also relaxed in r²SCAN, and count where it finds them clearly lower. A still lower one isn't ruled out.", "Each charge's spin was chosen at a k-point that splits degenerate levels, and in PBEsol unless another came close there, so a higher one may be the true one. Only the nearest neighbours are listed, so longer bonds may be left out.", "The remaining notes are on the crystal's structure and ground state.", "In a wide-gap oxide of Ti, V, Nb, Ta, Mo or W, the gap in r²SCAN is typically 0 to 15% below the measured edge of absorption, by our tests."], "caution": "Some of these results are doubtful; see the notes after them.", "structure": {"origin_choice": 2, "cell": {"a": 4.944, "c": 10.421}, "sites": [["Hf", "4a", 0, 0.25, 0.125], ["Ti", "4b", 0, 0.25, 0.625], ["O", "16f", 0.1862, 0.0172, 0.2885]], "relaxed_in": "r²SCAN", "starting_structure": "a calculated one from the Alexandria database"}, "values": {"stable_charges": null, "transition_levels": null, "formation_energy_with_fermi_level_at_valence_band_top_eV": null, "formation_energy_with_fermi_level_in_mid_gap_eV": null}, "ground_state": {"method": "r²SCAN", "program": "our DFT code", "energy_above_hull_meV_per_atom": 19, "magnetic_order": "none"}, "notes_on_the_results": {"notes": ["The band edges are HSE06's, by our DFT code, 5.0 eV apart. Aligned by the mean electrostatic potential, HSE06's valence-band top lies 0.67 eV below r²SCAN's, and its conduction-band bottom 0.64 eV above r²SCAN's, whose gap is 3.66 eV with the supercell's settings. These values leave out spin–orbit coupling, which hardly changes the ground state's gap. Unless it is said below, a deep level stays put while those edges move, so its depth changes by that edge's shift.", "The defect's levels aren't settled, since at a charge of +1 a run didn't finish or didn't settle.", "The study goes on without counting those runs of the defect, so none of the numbers below is settled. That leaves no calculated state at a charge of +1, though one there may be stable. It may lie far lower, so any formation energy below may be far too high, and any charge beyond those that were calculated is a guess. As the Fermi level rises through the gap, the defect's charge goes from +2 to 0, then −4. (+2/0) isn't settled: at a charge of +1, a state that holds its electron may be missing. Whatever that state's energy, the charges +2 and 0 cross 1.60 eV above the valence-band top and 3.37 eV below the conduction-band bottom. The charge of 0 may not be stable at all, since the state at a charge of +1 may lie lower. (0/−4) lies 1.75 eV above the valence-band top and 3.21 eV below the conduction-band bottom. It takes more than one electron at once (negative U), and there the charge −1 lies 0.13 eV higher, −2 lies 0.17 eV higher and −3 lies 0.47 eV higher with its hole self-trapped (and its self-interaction taken out).", "At a charge of −4, its 4 nearest O (at first 1.85 Å away) move about 0.25 Å outwards. At a charge of 0, one O atom nearby moves 2.1 Å, into the empty site, and then has 2 O at 1.45 Å. At a charge of +2, with two unpaired electrons and 87% of the atoms' spin on four O, one O atom nearby moves 1.1 Å, and then has 1 O at 1.32 Å, while 3 other O atoms move 0.7 to 1.1 Å, and 4 atoms have between them formed 2 O–O bonds of 1.32 Å.", "Formation energy, not settled: 2.35 eV with the Fermi level in mid-gap (2.08 eV at the valence-band top and −7.58 eV at the conduction-band bottom), under the conditions of growth that favour the defect most, with a chemical potential, counted from the element at 0 K, of −7.78 eV for Ti, in equilibrium with O₂ gas at 1000 K and 1 bar and solid TiO₂ from the Materials Project. Under the conditions that favour it least, it costs 5.80 eV more. Where the energy is below zero, the defect would form until it had moved the Fermi level. These energies put the crystal 19 meV per atom above its competing phases of other formulas, which is within the functional's error, so it is taken as level with them, which narrows the chemical potentials' range or fixes them.", "At a charge of 0 the defect can capture an electron from the conduction-band bottom, which frees 3.08 eV. Its luminescence isn't settled, since with the atoms held the charge of −1 didn't stay on the defect, so these numbers are only for information. The atoms then rearrange, by 16.6 amu^½ Å in mass-weighted distance, and give 2.49 eV to phonons, so the emission peaks at 0.58 eV. Of that relaxation, 0.15 eV is the correction for the cell's size, mostly for the ions' polarisation beyond it. The motion and its forces are only those within the cell. An atom moves by 1.5 Å or more, so that distance is too long if a like site lies nearer. By the forces that set off that motion, the phonons' mean energy is 14 meV, and so the Huang–Rhys factor is 178. That makes the band 0.44 eV wide at half its height in the cold, and 0.86 eV at 300 K. The two states' parabolas cross 0.03 eV up, which is the classical barrier to capture without light. Any error in HSE06's gap passes into these energies. This capture is at the level (0/−1), 1.89 eV above the valence-band top and 3.08 eV below the conduction-band bottom. That isn't among the levels above, since the state at a charge of −1 misses being stable by 0.13 eV where it comes nearest. In that state, with one unpaired electron and 88% of the atoms' spin on two O, one O atom nearby moves 1.2 Å, and then has 1 O at 1.33 Å, while one other O atom moves 0.6 Å."], "on_the_method": {"known_error": "This sort of defect wasn't checked systematically, but donors' levels deeper than 0.1 eV were 0.4 eV from measured ones on average, and anion vacancies' 0.6 eV; formation energies were 0.5 eV off for Schottky and Frenkel pairs, nearly all in halides, and a like calculation of neutral oxygen vacancies was 0.8 eV off."}}, "run_times": {"this_property": ["Our DFT code, r²SCAN single point (12 atoms, 75 k-points): 7 s on 4 vCPUs (Intel Xeon).", "Our DFT code, HSE06 single point with band energies (12 atoms, 4×4×4 k-mesh, bands at 3 k-points): 39 s on 16 vCPUs (AMD EPYC).", "Our DFT code, r²SCAN single point with band energies (12 atoms, 147 k-points, bands at 4 k-points): 9 s on 4 vCPUs (AMD EPYC).", "Our DFT code, r²SCAN DFPT Γ-point phonons, permittivity and Born charges with their ground state (12 atoms, 75 k-points, further k-points of its own for the field's response): 19 s on 16 vCPUs (AMD EPYC).", "pydefect, finite-size charge corrections, 47 runs: 2 to 6 s each on 4 vCPUs, summing to 2.1 min.", "Its runs, timed or not, include those on the perfect crystal, and any on an element, but not those behind its hull of competing phases."]}}